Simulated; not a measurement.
{"series": "Competing phases: rutile TiO₂ with n times 1 Be for Ti and 2 F for O, in the lowest arrangement found, stress-free", "what_changes": "the share", "about": "These values are gathered from the members' own records, and the series may have further members that aren't given here. A pair of members is compared in the methods that have both. The methods disagree on it if two put it in opposite orders, each by more than any stated margin, and it's otherwise too close to tell if one is within that margin. Signs are counted likewise. A percentage is null where the mean size is within the margin. Agreement between methods doesn't show that they're right.", "quantities": [{"quantity": "the anatase phase's energy over the rutile one's, in meV per formula unit", "methods_and_checks": [{"for": ["n = 0"], "about": "DFT in VASP at 0 K, in small ordered cells, from structures that the learned potential PET-MAD proposed. Each functional has its own relaxations, but for HSE06, which is on the r²SCAN+rVV10 structures. Of the checks against measurements that bear on such cells, r²SCAN+rVV10 passed none and missed 1, as the members' records say. Every method here puts undoped anatase, brookite and α-PbO₂-type TiO₂ below rutile, though all three are measured to lie above it."}, {"for": ["n = 1 in 16 formula units, Ti₁₅BeO₃₀F₂", "n = 1 in 8 formula units, Ti₇BeO₁₄F₂"], "about": "DFT in VASP at 0 K, in small ordered cells, from structures that the learned potential PET-MAD proposed. Each functional has its own relaxations, but for HSE06, which is on the r²SCAN+rVV10 structures. Of the checks against measurements that bear on such cells, r²SCAN+rVV10 passed none and missed 1, as the members' records say. A doped cell is one arrangement in one shape of cell, either of which can decide the sign of a change. Every method here puts undoped anatase, brookite and α-PbO₂-type TiO₂ below rutile, though all three are measured to lie above it."}], "members": [{"member": "n = 0", "r²SCAN+rVV10": -4.3, "PBEsol": -62.8, "LDA": -34.6, "HSE06": -91.3}, {"member": "n = 1 in 16 formula units, Ti₁₅BeO₃₀F₂", "note": "The rutile cell is partly rebuilt, since its framework has 1 bond that the ideal phase lacks. ", "r²SCAN+rVV10": 22.8, "PBEsol": -28.7, "LDA": -5.8, "HSE06": -55.5}, {"member": "n = 1 in 8 formula units, Ti₇BeO₁₄F₂", "r²SCAN+rVV10": 38.1, "PBEsol": -15.7, "LDA": 11.5, "HSE06": -35.6}], "agreement": {"margin": 1.5, "all methods": {"on_each_member's_sign": {"agree": 1, "disagree": 2}, "on_each_pair's_order": {"agree": 3, "disagree": 0}}, "PBEsol against r²SCAN+rVV10": {"on_each_member's_sign": {"agree": 1, "disagree": 2}, "on_each_pair's_order": {"agree": 3, "disagree": 0}, "mean_difference": -54.6, "mean_absolute_difference_as_percent_of_the_mean_size": 251.2, "mean_absolute_difference_in_changes_between_members_as_percent_of_their_mean_size": 16.5}, "LDA against r²SCAN+rVV10": {"on_each_member's_sign": {"agree": 2, "disagree": 1}, "on_each_pair's_order": {"agree": 3, "disagree": 0}, "mean_difference": -28.5, "mean_absolute_difference_as_percent_of_the_mean_size": 131.1, "mean_absolute_difference_in_changes_between_members_as_percent_of_their_mean_size": 8.7}, "HSE06 against r²SCAN+rVV10": {"on_each_member's_sign": {"agree": 1, "disagree": 2}, "on_each_pair's_order": {"agree": 3, "disagree": 0}, "mean_difference": -79.7, "mean_absolute_difference_as_percent_of_the_mean_size": 366.6, "mean_absolute_difference_in_changes_between_members_as_percent_of_their_mean_size": 31.4}}}, {"quantity": "the α-PbO₂-type phase's energy over the rutile one's, in meV per formula unit", "methods_and_checks": [{"for": ["n = 0"], "about": "DFT in VASP at 0 K, in small ordered cells, from structures that the learned potential PET-MAD proposed. Each functional has its own relaxations, but for HSE06, which is on the r²SCAN+rVV10 structures. Of the checks against measurements that bear on such cells, r²SCAN+rVV10 passed none and missed 1, as the members' records say. Every method here puts undoped anatase, brookite and α-PbO₂-type TiO₂ below rutile, though all three are measured to lie above it."}, {"for": ["n = 1 in 16 formula units, Ti₁₅BeO₃₀F₂", "n = 1 in 8 formula units, Ti₇BeO₁₄F₂"], "about": "DFT in VASP at 0 K, in small ordered cells, from structures that the learned potential PET-MAD proposed. Each functional has its own relaxations, but for HSE06, which is on the r²SCAN+rVV10 structures. Of the checks against measurements that bear on such cells, r²SCAN+rVV10 passed none and missed 1, as the members' records say. A doped cell is one arrangement in one shape of cell, either of which can decide the sign of a change. Every method here puts undoped anatase, brookite and α-PbO₂-type TiO₂ below rutile, though all three are measured to lie above it."}], "members": [{"member": "n = 0", "r²SCAN+rVV10": -26.6, "PBEsol": -22.4, "LDA": -28.5, "HSE06": -6.2}, {"member": "n = 1 in 16 formula units, Ti₁₅BeO₃₀F₂", "note": "The rutile cell is partly rebuilt, since its framework has 1 bond that the ideal phase lacks. The α-PbO₂-type cell is partly rebuilt, since its framework has 1 bond that the ideal phase lacks.", "r²SCAN+rVV10": -10.8, "PBEsol": -4.8, "LDA": -14.3, "HSE06": 8.7}, {"member": "n = 1 in 8 formula units, Ti₇BeO₁₄F₂", "note": "The α-PbO₂-type cell is partly rebuilt, since its framework has 1 bond that the ideal phase lacks.", "r²SCAN+rVV10": -15.1, "PBEsol": -19.2, "LDA": -24.6, "HSE06": -2.7}], "agreement": {"margin": 1.5, "all methods": {"on_each_member's_sign": {"agree": 2, "disagree": 1}, "on_each_pair's_order": {"agree": 3, "disagree": 0}}, "PBEsol against r²SCAN+rVV10": {"on_each_member's_sign": {"agree": 3, "disagree": 0}, "on_each_pair's_order": {"agree": 3, "disagree": 0}, "mean_difference": 2.03, "mean_absolute_difference_as_percent_of_the_mean_size": 27.2, "mean_absolute_difference_in_changes_between_members_as_percent_of_their_mean_size": 63.9}, "LDA against r²SCAN+rVV10": {"on_each_member's_sign": {"agree": 3, "disagree": 0}, "on_each_pair's_order": {"agree": 3, "disagree": 0}, "mean_difference": -4.97, "mean_absolute_difference_as_percent_of_the_mean_size": 28.4, "mean_absolute_difference_in_changes_between_members_as_percent_of_their_mean_size": 48.1}, "HSE06 against r²SCAN+rVV10": {"on_each_member's_sign": {"agree": 2, "disagree": 1}, "on_each_pair's_order": {"agree": 3, "disagree": 0}, "mean_difference": 17.4, "mean_absolute_difference_as_percent_of_the_mean_size": 99.6, "mean_absolute_difference_in_changes_between_members_as_percent_of_their_mean_size": 50.6}}}]}